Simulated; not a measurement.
{"formula": "Ag2Al2TeSe3", "space_group": "C2", "property": "effective masses", "method": {"name": "r²SCAN+rVV10 without spin–orbit coupling or phonons, as the bare bands' conductivity masses, averaged over each edge's carriers at 300 K", "program": "The DFT code and BoltzTraP2 26.3.1", "known_error": "In our tests against HSE06 with spin–orbit coupling, r²SCAN's mean masses were 8% off for the electrons of 12 semiconductors and 13% off for the holes of nine, which were mostly too light."}, "notes": ["A carrier's mass is the harmonic mean over directions.", "The distance to the next band is the least at one k-point, among the states within 0.1 eV of the edge.", "Spin–orbit coupling on its heavy atoms can change the masses markedly.", "The remaining notes are on the crystal's structure and ground state.", "r²SCAN+rVV10 puts Cu's and Ag's filled d levels too high, so such a compound's gap is typically 0.6 to 1.1 eV too narrow, and can close."], "structure": {"cell": {"a": 12.585, "b": 6.009, "c": 6.137, "beta": 117.71}, "sites": [["Ag", "4c", 0.1334, 0, 0.872], ["Al", "4c", 0.1289, 0.5242, 0.3889], ["Te", "2a", 0, 0.2872, 0], ["Se", "2b", 0, 0.7358, 0.5], ["Se", "4c", 0.2499, 0.2696, 0.711]], "relaxed_in": "r²SCAN+rVV10", "starting_structure": "a calculated one from the Open Quantum Materials Database"}, "values": {"electron_mass_mₑ": 0.17, "electron_masses_by_direction_mₑ": {"at 12° from the normal to the bc plane": 0.16, "along b": 0.17, "at 12° from c": 0.17}, "electron_density_of_states_mass_mₑ": 0.16, "effective_density_of_conduction_states_at_300_K_per_cm3": 1.6e+18, "conduction_bottom_at": "Γ", "distance_to_the_next_conduction_band_eV": 0.93, "hole_mass_mₑ": 0.88, "hole_masses_by_direction_mₑ": {"at 29° from the normal to the bc plane": 0.53, "along b": 1.2, "at 29° from c": 1.5}, "hole_density_of_states_mass_mₑ": 1.1, "effective_density_of_valence_states_at_300_K_per_cm3": 2.7e+19, "valence_top_at": "Γ", "distance_to_the_next_valence_band_eV": 0.15}, "ground_state": {"method": "r²SCAN+rVV10", "program": "dft", "energy_above_hull_meV_per_atom": 29, "magnetic_order": "none"}, "run_times": {"this_property": ["r²SCAN+rVV10 single point with band energies (8 atoms, 50 k-points, bands at 72 k-points): 44 s on 4 vCPUs (Intel Xeon).", "r²SCAN+rVV10 single point with band energies, 4 runs (8 atoms, 50 k-points): from 16 s (bands at 263 k-points) to 29 s (bands at 320 k-points) on 16 vCPUs, summing to 90 s.", "BoltzTraP2, band interpolation and Boltzmann transport (8 atoms, 4 bands, 599 irreducible k-points): 5 s on 4 vCPUs (AMD EPYC).", "Together these used 27 vCPU-minutes."]}}